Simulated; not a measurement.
{"film": "amorphous In–Ga–Zn oxide (In:Ga:Zn = 3:1:1)", "defect": "an oxygen vacancy", "method": "Plane-wave PAW DFT in VASP 6.6.1, with the potentials In_d, Ga_d_GW, Zn, O and H, at 450 eV, in a periodic amorphous cell of about 72 metal atoms, made self-consistent at the one k-point (¼, ¼, ¼). Each run begins with a rough one in PBEsol, which in a charged cell gives a BRMIX warning, as it starts from neutral atoms. Every run is a single point at a structure that r²SCAN relaxed in our DFT code, in a cell that a learned potential had quenched. A defect's structure is a minimum from a search about one site. It needn't be the lowest there, nor its charge the stable one. The cell has one defect for about 100 O, and a uniform background cancels any charge. Its O are matched to the perfect film's by the least movement, which also names any vacant site, and a distance from the defect is from the nearest of that site and its H. r²SCAN and LAK are meta-GGAs, and HSE06 is a screened hybrid. A hyperfine coupling, as ESR or ENDOR sees it, is between the cell's one unpaired electron and a nucleus, with the atoms at rest, scalar relativity and no spin–orbit coupling. It has an isotropic (Fermi contact) part and a dipolar one, and its principal values include both. The core's polarisation is included for O, and left out for the metals. The nuclear g-factors are 5.586 for ¹H, −0.758 for ¹⁷O, 1.231 for ¹¹⁵In, 1.344 for ⁶⁹Ga and 0.350 for ⁶⁷Zn, from PySCF's table. An atom's spin is that within its own sphere, so the atoms' spins add up to less than one, and H's small sphere holds only about 37% of a neutral H atom's. The spread is the share of the atoms over which the spin lies, by the participation ratio of their spins' sizes. The pattern's standard deviation is that in field of all the ESR lines together, resolved splittings included, from the couplings of all the cell's In, Ga and H, taken as those isotopes, over all directions, at a g of 2 and in a much greater field. It isn't one line's width, and where one nucleus gives most of it, ESR may see separate lines. In, Ga and Zn count as bonded to O within 2.65, 2.35 and 2.5 Å, and to H within 2.45, 2.2 and 2.25, and H to O within 1.3.", "film's_making": "The film is modelled by 8 cubic, periodic and stoichiometric cells of 168 atoms, with no surface and no hydrogen of their own. A learned potential cooled each from a melt, at 10 K/ps from 1,900 to 700 K, at no pressure. r²SCAN relaxed the cells to zero pressure, though a cube keeps a shear stress of about 1 GPa, and aged them: it put a vacancy (neutral, and +2) or a proton at each O, or a hydride beside each metal atom, relaxed, undid that and relaxed again, and kept any form that was over 0.04 eV lower with no O–O or metal–metal bond. A wider search can still find lower ones. A sputtered or ALD film isn't made so, and its structure may differ.", "known_errors": "Such a form is almost never the stable one, and many sites have none. Of about 2,100, 99% lay over the mean of the two neighbouring charges in HSE06, and a neutral H atom by 1.7 to 3.2 eV. In eight small radicals in r²SCAN, each element's largest principal values were on average within 3% of those of PySCF with all electrons. In another, whose spin lies in a p orbital of O, r²SCAN's isotropic part there was 50% too large, and HSE06's 4%. At a Zn with spin in its d shell, the core's term that is left out can exceed the isotropic coupling. In six defects' cells in r²SCAN, four k-points moved the largest isotropic coupling by at most 3%, though in three the gap closed, so a larger cell, which wasn't tried, might not hold the electron so. LAK's and HSE06's values are at r²SCAN's structure, and would differ at their own. No second code has repeated a film.", "lab_check": "Against the largest principal values at ten nuclei, of interstitial Zn in ZnSe, H in CaF₂, muonium in MgO and the radicals ZnH, GaO and InO, HSE06's median miss was 5%, with eight within 30%, which passes our bars of 15% and three quarters. r²SCAN's was 5%, and LAK's 6%. But the only Ga and In among them, in GaO and InO, were 46 and 68% too small in HSE06, 30 and 44% in r²SCAN, and 10 and 12% in LAK. We found no measured coupling of a vacancy, or in a film.", "series": "Hyperfine couplings: oxygen vacancies in amorphous In–Ga–Zn oxide (In:Ga:Zn = 3:1:1)", "cell": {"name": "cell 8, site 108", "atoms_with_no_defect": "In42 Ga14 Zn14 O98", "side_Å": 12.97, "film's_density_g/cm³": 6.27}, "charge": "+1", "metals_about_the_vacant_site_in_the_perfect_film": "In2Zn2", "atoms_within_4_Å_of_the_defect_or_described_below,_by_their_numbers_in_this_cell,_xyz_in_Å": "the vacant site: 0.00 0.00 0.00; Zn 65: 0.80 1.51 0.28; In 22: 1.70 -0.95 -0.67; O 134: -2.25 -0.15 0.05; Zn 66: -1.60 0.88 -1.40; In 38: -1.31 -1.50 1.25; O 72: 0.61 -2.23 0.86; O 129: 0.07 2.21 -1.35; O 154: -0.53 -0.13 -2.74; O 108: 0.00 2.09 2.07; O 117: 2.55 0.54 -1.89; O 104: 2.49 2.21 0.90; O 114: 1.88 -0.17 2.93; O 81: 3.43 -1.15 0.69; O 149: 2.01 -2.83 -1.43; In 29: 0.54 1.58 -3.38; Zn 56: 0.38 0.96 3.65; O 98: -2.63 1.08 2.63; In 9: 2.00 -2.32 2.57; In 32: -1.21 3.91 -1.40", "about_this_form": ["In r²SCAN this form's highest filled level lies over the conduction edge or within 0.6 eV of it, so in a larger cell the band may take its electrons."], "electrons": "one more than O²⁻, OH⁻, H⁻ and H₂ need", "spin's_spread": {"r²SCAN": 0.058, "LAK": 0.053, "HSE06": 0.046}, "atom_with_the_most_spin_in_its_sphere": {"r²SCAN": "In 22", "LAK": "In 22", "HSE06": "In 22"}, "nuclei,_which_are_any_H_and_the_atoms_with_the_most_spin_or_contact_density": [{"nucleus": "¹¹⁵In of atom 22", "neighbours": "O at 2.05, 2.11, 2.21 and 2.27 Å; nearest metal Zn at 2.79 Å", "from_the_defect_Å": 2.06, "in_the_perfect_film": "O at 2.03, 2.09, 2.09, 2.21 and 2.35 Å; nearest metal Zn at 3.01 Å", "moved_from_there_Å": 0.11, "spin_in_s,_p_and_d": {"r²SCAN": "0.079 0.054 0.011", "LAK": "0.086 0.062 0.009", "HSE06": "0.097 0.057 0.013"}, "isotropic_coupling_MHz": {"r²SCAN": 2434, "LAK": 2461, "HSE06": 2724}, "principal_values_MHz": {"r²SCAN": [2375, 2376, 2552], "LAK": [2392, 2396, 2593], "HSE06": [2655, 2659, 2857]}}, {"nucleus": "⁶⁷Zn of atom 65", "neighbours": "O at 1.91, 1.94 and 2.04 Å; nearest metal In at 2.79 Å", "from_the_defect_Å": 1.73, "in_the_perfect_film": "O at 1.91, 1.93, 1.95 and 2.09 Å; nearest metal In at 2.81 Å", "moved_from_there_Å": 0.23, "spin_in_s,_p_and_d": {"r²SCAN": "0.037 0.045 0.013", "LAK": "0.040 0.050 0.011", "HSE06": "0.040 0.047 0.012"}, "isotropic_coupling_MHz": {"r²SCAN": 164, "LAK": 169, "HSE06": 171}, "principal_values_MHz": {"r²SCAN": [153, 157, 182], "LAK": [157, 161, 189], "HSE06": [160, 163, 189]}}, {"nucleus": "¹⁷O of atom 117", "neighbours_(and_how_many_O_each_metal_has)": "Zn at 1.94 Å (4 O), Zn at 2.00 Å (4 O), In at 2.11 Å (4 O)", "from_the_defect_Å": 3.22, "in_the_perfect_film": "Zn at 1.91 Å (5 O), Zn at 1.97 Å (4 O), In at 2.09 Å (5 O)", "moved_from_there_Å": 0.26, "spin_in_s,_p_and_d": {"r²SCAN": "0.008 0.086 0.000", "LAK": "0.008 0.085 0.000", "HSE06": "0.009 0.088 0.000"}, "isotropic_coupling_MHz": {"r²SCAN": -72, "LAK": -74, "HSE06": -77}, "principal_values_MHz": {"r²SCAN": [-55, -56, -104], "LAK": [-59, -59, -104], "HSE06": [-59, -60, -111]}}, {"nucleus": "¹⁷O of atom 72", "neighbours_(and_how_many_O_each_metal_has)": "In at 2.09 Å (4 O), In at 2.21 Å (6 O), In at 2.26 Å (6 O), In at 2.27 Å (4 O)", "from_the_defect_Å": 2.47, "in_the_perfect_film": "In at 2.13 Å (5 O), In at 2.13 Å (6 O), In at 2.14 Å (6 O), In at 2.35 Å (5 O)", "moved_from_there_Å": 0.22, "spin_in_s,_p_and_d": {"r²SCAN": "0.009 0.063 0.000", "LAK": "0.009 0.069 0.000", "HSE06": "0.010 0.064 0.000"}, "isotropic_coupling_MHz": {"r²SCAN": -81, "LAK": -82, "HSE06": -87}, "principal_values_MHz": {"r²SCAN": [-68, -69, -105], "LAK": [-70, -70, -106], "HSE06": [-73, -74, -113]}}, {"nucleus": "¹¹⁵In of atom 32", "neighbours": "O at 2.06, 2.13, 2.14, 2.16 and 2.31 Å; nearest metal Zn at 3.05 Å", "from_the_defect_Å": 4.32, "in_the_perfect_film": "O at 2.06, 2.09, 2.15, 2.19 and 2.32 Å; nearest metal Zn at 3.30 Å", "moved_from_there_Å": 0.11, "spin_in_s,_p_and_d": {"r²SCAN": "0.004 0.002 0.001", "LAK": "0.003 0.002 0.001", "HSE06": "0.003 0.002 0.001"}, "isotropic_coupling_MHz": {"r²SCAN": 112, "LAK": 91, "HSE06": 91}, "principal_values_MHz": {"r²SCAN": [110, 110, 117], "LAK": [89, 89, 97], "HSE06": [88, 89, 96]}}, {"nucleus": "¹¹⁵In of atom 38", "neighbours": "O at 2.03, 2.04, 2.09 and 2.15 Å; nearest metal In at 3.22 Å", "from_the_defect_Å": 2.35, "in_the_perfect_film": "O at 2.08, 2.09, 2.13, 2.20 and 2.21 Å; nearest metal Zn at 3.14 Å", "moved_from_there_Å": 0.16, "spin_in_s,_p_and_d": {"r²SCAN": "0.003 -0.001 0.000", "LAK": "0.002 -0.002 0.000", "HSE06": "0.003 0.000 0.000"}, "isotropic_coupling_MHz": {"r²SCAN": 112, "LAK": 68, "HSE06": 90}, "principal_values_MHz": {"r²SCAN": [109, 111, 114], "LAK": [66, 68, 71], "HSE06": [88, 89, 94]}}], "ESR_pattern's_standard_deviation_mT": {"whole": {"r²SCAN": 250.8, "LAK": 253.1, "HSE06": 280.1}, "without_the_nucleus_that_adds_most": {"r²SCAN": 20.7, "LAK": 15.1, "HSE06": 16.8}}, "run_times": ["r²SCAN single point with spin, and hyperfine couplings, in VASP (167 atoms): 3,379 s on 16 vCPUs (Intel Xeon).", "LAK single point with spin, and hyperfine couplings, in VASP (167 atoms): 1,948 s on 16 vCPUs (AMD EPYC).", "HSE06 single point with spin, and hyperfine couplings, in VASP (167 atoms): 4,475 s on 32 vCPUs (AMD EPYC)."]}